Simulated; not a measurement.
{"formula": "Zr3PdZn2", "space_group": "P4/mmm", "property": "orbital make-up of the electronic states", "method": {"name": "r²SCAN, with Löwdin's projections of the states", "program": "our DFT code", "known_error": "In our tests on 61 crystals, our DFT code and VASP agreed within 0.05 eV on a centre and 1 point on a share nine times in ten, but another choice of orbitals often changes a share by 10 to 60% of itself, and typically moves a centre by 0.1 eV, or by 0.3 for an early metal's d and 0.7 for a metal's p."}, "notes": ["Our DFT code projects the states on free atoms' orbitals, made orthogonal by Löwdin's method, and our own script averages over energy, so counts and shares are approximate.", "A shell's centre is the mean energy of the middle 80% of its filled states, over all its element's atoms, and its marks are the means around their 10% and 90% points. Its count includes its share of the bonds, so a formally empty shell has one too.", "In our tests against measurement (in arXiv:1505.05245 and arXiv:2007.11150), r²SCAN put the d states of Zn and Cd 1.6 to 3.2 eV too high.", "Energies are from the Fermi level, and states are counted down to −12 eV, or −17 for Zr 4d and Zn 3d. A shell may have gaps between its marks, so its centre is a mean and needn't be a level. Weight in a distant band can pull a mark far out, and the centre too.", "Densities of states are of both spins, and are converged to about 5%, except beside narrow peaks and in dips. Those at the Fermi level are averaged over about 0.1 eV, so beside a steep edge they take in its tail.", "The rest of the states lies in shells that aren't named, such as most elements' outer s, or in no orbital, as between the atoms. Most metals' empty p shells aren't projected on, so their neighbours' counts and shares take in part of that weight."], "caution": "The crystal's structure or ground state is in some doubt; see the notes after the results.", "values": {"filled_shells": {"Zr 4d": {"electrons_per_atom": 3.3, "centre_eV": -2.0, "lower_mark_eV": -5.0, "upper_mark_eV": -0.4}, "Pd 4d": {"electrons_per_atom": 9.2, "centre_eV": -3.85, "lower_mark_eV": -4.7, "upper_mark_eV": -2.4}, "Zn 3d": {"electrons_per_atom": 9.9, "centre_eV": -7.41, "lower_mark_eV": -7.6, "upper_mark_eV": -7.2}}, "states_at_the_fermi_level_per_eV_per_atom": 0.64, "mean_states_per_eV_per_atom_in_ranges_from_the_fermi_level": {"−1.5 to 0 eV": 0.73, "−0.3 to 0 eV": 0.66, "0 to 0.3 eV": 0.76, "0 to 1.5 eV": 0.86}, "shares_at_the_fermi_level_percent": {"Zr 4d": 72, "Pd 4d": 9, "the rest": 18}, "states_at_the_fermi_level_per_eV_per_atom_of_its_element": {"Zr 4d": 0.93, "Pd 4d": 0.35, "Zn 3d": 0.01}}, "structure": {"cell": {"a": 3.336, "c": 9.93}, "sites": [["Zr", "1a", 0, 0, 0], ["Zr", "2g", 0, 0, 0.3319], ["Pd", "1d", 0.5, 0.5, 0.5], ["Zn", "2h", 0.5, 0.5, 0.1655]], "relaxed_in": "r²SCAN", "starting_structure": "a calculated one from the Alexandria database"}, "ground_state": {"method": "r²SCAN", "program": "our DFT code", "energy_above_hull_meV_per_atom": 44, "magnetic_order": "antiferromagnetic", "kind_of_order_is_decided_in_this_method": false}, "notes_on_the_results": {"notes": ["Within 1.5 eV of the Fermi level the density of states, per eV and atom and averaged over about 0.1 eV, is highest (1.05) at +0.70 eV. Within 1.5 eV of the Fermi level it is lowest (0.49) at −0.35 eV.", "The remaining notes are on the crystal's structure and ground state.", "The magnetic order is undecided, since the lowest states are too close to rank with confidence. DFT often gives a metal weak moments that the real one lacks, so this one's may not be real."]}, "run_times": {"this_property": ["Our DFT code, r²SCAN single point with density of states (12 atoms, 396 k-points, 2,420-point k-mesh for the density of states, spin-polarised): 61 s on 16 vCPUs (AMD EPYC)."]}}